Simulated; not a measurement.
{"material": "amorphous Ge₂₀Sb₇S₅₀Te₂₃", "nominal_atomic_percent": {"Ge": 20.0, "S": 50.0, "Sb": 7.0, "Te": 23.0}, "how_its_cells_were_made": "A learned potential (a NEP) cooled 6 melts of about 100 atoms (starting temperature 1200 K) at 0.7 K/ps, under 0.3 GPa, and another, PET-MAD, annealed them. VASP, in r²SCAN+rVV10 without spin, then relaxed each glass's atoms and volume at 0 K. The melts were cooled under a load, which was chosen to bring six trial glasses near their measured densities. So fast a quench leaves more disorder than a real glass has, and the composition may really crystallise or unmix.", "cell": "Number 2 of 6. One cell's values scatter about the glass's.", "atoms_in_the_cell": {"Ge": 20, "S": 51, "Sb": 8, "Te": 23}, "structure": {"method": "A learned potential's quench, last relaxed in r²SCAN+rVV10 by our DFT code.", "cubic_cell_side_angstrom": 14.638, "positions_angstrom": {"Ge": [[10.34, 10.71, 4.33], [2.5, 8.3, 2.95], [5.83, 13.04, 0.59], [12.32, 7.99, 10.55], [13.12, 8.38, 7.13], [1.87, 7.59, 6.41], [14.37, 10.3, 2.14], [9.56, 10.05, 11.04], [7.07, 11.1, 3.2], [6.48, 10.25, 9.11], [12.01, 11.13, 12.01], [7.61, 7.7, 1.89], [5.02, 0.85, 12.94], [0.32, 11.68, 13.65], [2.94, 10.45, 8.09], [4.76, 7.12, 0.11], [7.57, 9.82, 6.35], [3.0, 12.74, 13.22], [8.63, 0.29, 0.96], [8.53, 5.71, 3.94]], "S": [[4.28, 8.7, 1.64], [8.43, 2.02, 14.24], [7.58, 9.88, 1.41], [0.25, 9.0, 5.89], [4.45, 10.95, 9.73], [7.62, 11.61, 7.73], [14.45, 9.76, 14.59], [3.97, 5.15, 0.76], [7.35, 10.21, 11.19], [10.45, 9.93, 13.1], [8.52, 5.86, 6.17], [9.64, 6.98, 2.48], [3.51, 7.78, 4.88], [4.95, 0.44, 0.51], [0.98, 6.73, 2.58], [3.18, 14.61, 12.01], [1.73, 10.37, 3.12], [5.06, 3.01, 12.57], [12.51, 6.63, 12.33], [8.77, 12.31, 4.05], [10.72, 14.27, 1.36], [9.03, 3.64, 3.37], [9.45, 9.03, 5.52], [2.24, 2.27, 0.32], [12.04, 7.03, 5.68], [13.07, 12.77, 13.04], [5.37, 12.44, 2.69], [1.07, 11.52, 8.52], [6.48, 6.5, 3.43], [8.0, 12.94, 0.13], [1.77, 11.37, 11.98], [4.88, 11.68, 13.73], [0.62, 3.21, 3.55], [13.79, 1.25, 0.94], [3.51, 11.41, 6.17], [10.94, 10.07, 2.25], [12.03, 10.21, 7.69], [6.57, 14.48, 11.72], [7.01, 6.96, 14.5], [1.26, 5.45, 6.33], [8.4, 2.95, 10.79], [6.7, 8.41, 7.88], [6.05, 9.9, 4.75], [2.06, 2.68, 10.34], [1.54, 13.07, 0.25], [2.87, 8.21, 8.3], [7.59, 0.73, 2.88], [13.53, 9.79, 11.07], [13.51, 7.04, 8.91], [10.63, 11.92, 10.42], [10.18, 8.21, 9.89]], "Sb": [[10.72, 5.58, 7.2], [3.0, 2.33, 8.02], [0.25, 3.43, 1.11], [6.87, 3.03, 2.36], [2.98, 4.05, 13.38], [1.82, 13.16, 6.72], [8.8, 0.8, 12.04], [2.2, 5.04, 4.03]], "Te": [[12.46, 11.5, 5.61], [4.17, 14.46, 8.74], [3.63, 5.38, 10.27], [14.42, 3.21, 9.83], [11.78, 1.61, 2.25], [0.96, 13.63, 3.88], [13.29, 12.6, 2.73], [3.39, 0.75, 4.79], [12.67, 8.47, 2.76], [10.26, 2.29, 8.4], [8.7, 0.11, 8.7], [12.28, 3.99, 5.5], [13.54, 0.61, 9.59], [5.31, 3.86, 8.6], [5.57, 3.56, 4.83], [11.28, 1.42, 5.95], [5.65, 7.14, 10.93], [11.57, 4.54, 11.66], [5.42, 14.32, 6.22], [13.93, 0.31, 6.93], [8.82, 4.88, 12.14], [3.86, 8.27, 12.62], [7.15, 2.01, 6.52]]}}, "density": {"method": "The volume that VASP's r²SCAN+rVV10 gave after the learned potential's quench.", "known_error": "It was about 4% under the measured density in 32 chalcogenide glasses and films.", "g_per_cm3": 3.7}, "thermal_conductivity": {"method": "Calculated by the harmonic theory of Allen and Feldman, in r²SCAN+rVV10 without spin, by our plane-wave PAW DFT code. That relaxed the cell's atoms again at its volume, to 0.003 eV/Å, and found its force constants by perturbation theory, at 300 eV and Γ. They were interpolated to 4×4×4 wavevectors, with the long-ranged forces of the Born charges. A mode's diffusivity sums its couplings to the others by the heat flux, and we gave that sum's delta function a Gaussian's standard deviation of 0.48 meV, which is four spacings of the lower half of the modes. The modes have Bose–Einstein statistics, and the structure is frozen at every temperature. Anharmonicity, the long free paths of sound waves, any electrons' heat and a film's interfaces are left out.", "known_error": "It usually reads low, and it failed its check on changes. For about 35 chalcogenide glasses and films at room temperature, it gave a median of about 0.75 of the measured value, and 0.6 to 1.15 for eight in ten. Most bulk selenides read about 0.7, as did Ge₂Sb₂Te₅, the best-measured film, while one laboratory's films and two Te-rich glasses mostly read high. It followed the changes among bulk Ge–Ga–Se glasses, but among like tellurides it did worse than assuming none. Other temperatures are unchecked, and many such glasses soften or crystallise below 600 K.", "at_300_k_w_per_m_k": 0.158, "along_x_y_and_z_at_300_k_w_per_m_k": [0.192, 0.143, 0.139], "by_temperature_w_per_m_k": {"100 K": 0.135, "150 K": 0.147, "200 K": 0.153, "250 K": 0.156, "300 K": 0.158, "400 K": 0.16, "500 K": 0.162, "600 K": 0.162}}, "dielectric_response": {"method": "Perturbation theory in r²SCAN+rVV10 by our DFT code, on one shifted k-point, with the ions' part from the harmonic modes at Γ. One soft mode can dominate that part in a cell.", "known_error": "These weren't checked against measurements, and defect levels in a quenched cell's gap can inflate them. In 99 chalcogenide cells the electronic constant was a median 6% above that of a method in VASP, and the static one 9%. In this cell, the program warned that the k-points may be too few for this response.", "electronic_dielectric_constant": 7.24, "static_dielectric_constant": 12.1, "mean_born_charges_e": {"Ge": 2.75, "S": -1.49, "Sb": 2.51, "Te": 0.04}}, "run_times": ["r²SCAN+rVV10 relaxation, perturbation theory with a field and Allen–Feldman sums in our DFT code (102 atoms): 845 s on 16 vCPUs (AMD EPYC)."]}